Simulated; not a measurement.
{"formula": "Au2HfIn", "space_group": "Fm-3m", "property": "surface energy and work function", "of": {"face": "(1 1 1)", "terminations": ["In, with Au at 0.97 Å beneath it as cut", "Au, with Hf at 0.97 Å beneath it as cut"]}, "method": {"name": "r²SCAN on a slab", "program": "dft", "known_error": "In our r²SCAN tests, work functions were 0.2 eV too low on average and up to 0.7 (37 faces of 16 crystals), and five elements' mean surface energies within 21% of measurement; compounds' are untested."}, "notes": ["The surface stress is rough: in our test on one face of a metal, it went from 0.8 to 1.9 N/m with the mesh and the thickness.", "The cut breaks 20.4 Au–In (2.92 Å), 15.3 Au–Au (3.37 Å), 15.3 Hf–In (3.37 Å) and 10.2 Au–Hf (2.92 Å) bonds per nm², for the two new faces together.", "The slab's two sides differ, so its energy and stress are their means, and any pair of numbers is in the order of the terminations.", "The slab is bare and stoichiometric. A learned potential (PET-OMat) chose its cut and starting positions, from which r²SCAN relaxed it, with its middle held. A reconstruction may have been missed, and no other thickness was tried.", "The values leave out spin–orbit coupling."], "caution": "Some of these results are doubtful; see the notes after them.", "structure": {"cell": {"a": 6.736}, "sites": [["Au", "8c", 0.25, 0.25, 0.25], ["Hf", "4a", 0, 0, 0], ["In", "4b", 0.5, 0.5, 0.5]], "relaxed_in": "r²SCAN", "starting_structure": "a calculated one from the Materials Project", "slab": {"atoms": 16, "thickness_A": 15.6, "surface_cell": {"a": 4.76, "b": 4.76, "gamma": 120.0}}}, "values": {"mean_surface_energy_J_per_m2": 1.01, "work_function_eV": [4.4, 5.03], "mean_tensile_surface_stress_averaged_over_directions_N_per_m": 2.8, "outer_atoms_move_out_from_slab_middle_A": [{"In": -0.16}, {"Au": -0.26}]}, "ground_state": {"method": "r²SCAN", "program": "dft", "energy_above_hull_meV_per_atom": 66, "magnetic_order": "none"}, "notes_on_the_results": {"notes": ["Relaxing moves Au atoms by up to 1.7 Å, so the values are of a face that has rearranged, and may no longer end as it was cut.", "Another cut of this face gives 0.94 J/m²."]}, "run_times": {"this_property": ["The learned potential PET-OMat, first guess at the structure, which DFT may not use (4 atoms): 9 s on 4 vCPUs (AMD EPYC).", "The learned potential PET-OMat, screening and relaxations of candidate slabs, 3 runs (at most 112 atoms): from 28 s (1 face) to 57 s (8 faces) on 16 vCPUs, summing to 2.0 min.", "r²SCAN relaxation in a fixed cell, 4 runs (cell with vacuum): from 25 s (16 atoms, 64 k-points, 4 steps) to 1.9 min (40 atoms, 32 k-points, 5 steps) on 16 vCPUs (AMD EPYC), summing to 4.4 min.", "r²SCAN single point, 6 runs: from 21 s (16 atoms, 144 k-points, cell with vacuum) to 76 s (28 atoms, 108 k-points, cell with vacuum) on 16 vCPUs (AMD EPYC), summing to 4.9 min.", "r²SCAN single point, 2 runs (4 atoms): 34 s (2,448 k-points) and 74 s (3,024 k-points) on 4 vCPUs (AMD EPYC).", "Together these used 3.1 vCPU-hours.", "These runs were for 4 cuts of its faces together."]}}